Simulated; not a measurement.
{"material": "amorphous Mg₁O₀.₆₁N₀.₂₆ on InGaAs₂", "family": "amorphous insulators on silicon, germanium and other cubic channels", "design": {"channel": "InGaAs2", "host": "Mg", "guest": null, "share": 0.4, "nitrogen": 0.3}, "what": "one periodic stack of amorphous Mg₁O₀.₆₁N₀.₂₆ and InGaAs₂(001), with two interfaces", "formula": "Ga24In24Mg103As40N30O70", "method": "A stack is periodic, with two abrupt interfaces on InGaAs₂(001), and has no native oxide, interlayer, hydrogen or fixed charge. Both of the channel's faces end in Ga and In. The insulator has just enough extra anions to take the electrons of the faces' cut bonds. The channel is an unstrained, ordered cell of eight atoms, and not a random alloy. The insulator was melted and quenched between the faces by the learned potential PET-MAD, with every mass set to 25 u, under restraints that keep the channel whole, its back bonds free of anions, the anions apart and the film unpolarised. Then r²SCAN relaxed it for up to about eight steps at one k-point, with the channel's inner planes held, and lined up the two sides by the potentials at their atoms. The insulator's edges are medians over 6 cells of the glass alone, which PET-MAD quenched and r²SCAN relaxed. They are from PBE0 with 1/ε∞ of exact exchange, in one snapshot of PET-MAD's zero-point and 300 K vibrations. The channel's edges are HSE06's at r²SCAN's lattice, with the valence edge raised as spin–orbit coupling raises r²SCAN's. The code is our DFT code, but for the channel's lattice and spin–orbit shift and the glass's ε∞, which are VASP's.", "check_against_measurements": {"summary": "This method failed its check, against internal photoemission from one group on 12 channels and photoemission from seven groups on silicon. Between channels, a change in the insulator's conduction edge over the channel's valence edge was 0.68 eV off (root mean square), where 0.5 was allowed and predicting no change gives 0.70. A change of insulator was 0.69 eV off for electrons, against 0.64, and 0.87 for holes, against 0.92. Without silica, both were about twice as far off as predicting no change. Against internal photoemission, the conduction edges of insulators other than silica lay 0.5 eV too low on silicon, on average, and 0.5 eV too high on germanium. Barriers for holes were 0.7 eV too high on average, and Al₂O₃'s and HfO₂'s on silicon 0.9 to 2.3 eV too high. Nine of the alloy channels weren't compared, SiGe among them. The channel's gap, which the barrier for electrons subtracts, is unchecked, as are the density, the permittivity and the bonds.", "properties": {}}, "caveats": ["The potential feels no long-range field, and it sets where the ions near the interface end up, and so the interface's dipole. Melting eight pairs again in r²SCAN moved their mean barriers by up to 0.7 eV, and the standard errors leave that out.", "A stack has a gap if r²SCAN gives it over 0.3 eV at its one k-point. The others are averaged in, and the mean is unsound if they are the majority.", "By our own rule, a cell is partly crystallised if its cations' strongest Bragg peak is over half a perfect crystal's. Glassy ones have 0.15 to 0.4 of it, and some lie between.", "The hybrid's gaps of these glasses can miss those of real films by about 2 eV either way. Silica's is 9.9 eV against a measured 8.9 (Afanas'ev and Stesmans, 2000)."], "this_stack": {"electron_barrier_ev": 1.484, "hole_barrier_ev": 1.25, "r2scan_gap_at_one_k_point_ev": 1.289}, "mean_of_all_stacks": {"electron_barrier_ev": 1.502, "hole_barrier_ev": 1.232, "percent_with_a_gap": 80.0}, "partly_crystallised": false, "strongest_bragg_peak_of_the_cations": 0.115, "mean_atom_of_the_channel_faces": {"bonds_to_insulator_anions": 1.938, "bonds_to_insulator_cations": 1.0, "bonds_along_the_face": 0.0, "share_with_under_four_bonds": 0.188}, "largest_force_left_ev_angstrom": 0.101, "quench_ps": 13.8, "structure_from_learned_potential": {"lattice_angstrom": [[11.782, 0.0, 0.0], [0.0, 11.782, 0.0], [0.0, 0.0, 35.182]], "sites_fractional": [["Ga", 0.024, 0.0461, 0.402], ["In", 0.2421, 0.2152, 0.4217], ["Ga", 0.9934, 0.4797, 0.4206], ["In", 0.2824, 0.7904, 0.4137], ["Ga", 0.4695, 0.9713, 0.4018], ["In", 0.7493, 0.3168, 0.4274], ["Ga", 0.5248, 0.5354, 0.4207], ["In", 0.7562, 0.742, 0.4437], ["As", 0.1232, 0.3663, 0.3794], ["As", 0.3902, 0.1375, 0.3724], ["As", 0.1112, 0.8774, 0.3748], ["As", 0.3889, 0.6334, 0.3766], ["As", 0.6122, 0.392, 0.376], ["As", 0.8611, 0.1438, 0.3786], ["As", 0.6276, 0.8573, 0.3806], ["As", 0.887, 0.6345, 0.3837], ["Ga", 0.9994, 0.2529, 0.3354], ["In", 0.2522, 0.0034, 0.3332], ["Ga", 0.9946, 0.744, 0.3356], ["In", 0.2498, 0.4994, 0.336], ["Ga", 0.508, 0.259, 0.333], ["In", 0.7456, 0.9959, 0.3361], ["Ga", 0.5069, 0.7539, 0.3341], ["In", 0.7602, 0.5128, 0.3367], ["As", 0.1151, 0.125, 0.293], ["As", 0.385, 0.375, 0.293], ["As", 0.1151, 0.625, 0.293], ["As", 0.385, 0.875, 0.293], ["As", 0.6151, 0.125, 0.293], ["As", 0.885, 0.375, 0.293], ["As", 0.6151, 0.625, 0.293], ["As", 0.885, 0.875, 0.293], ["Ga", 0.0, 0.0, 0.2512], ["In", 0.25, 0.25, 0.2512], ["Ga", 0.0, 0.5, 0.2512], ["In", 0.25, 0.75, 0.2512], ["Ga", 0.5, 0.0, 0.2512], ["In", 0.75, 0.25, 0.2512], ["Ga", 0.5, 0.5, 0.2512], ["In", 0.75, 0.75, 0.2512], ["As", 0.1151, 0.375, 0.2093], ["As", 0.385, 0.125, 0.2093], ["As", 0.1151, 0.875, 0.2093], ["As", 0.385, 0.625, 0.2093], ["As", 0.6151, 0.375, 0.2093], ["As", 0.885, 0.125, 0.2093], ["As", 0.6151, 0.875, 0.2093], ["As", 0.885, 0.625, 0.2093], ["Ga", 0.0, 0.25, 0.1674], ["In", 0.25, 0.0, 0.1674], ["Ga", 0.0, 0.75, 0.1674], ["In", 0.25, 0.5, 0.1674], ["Ga", 0.5, 0.25, 0.1674], ["In", 0.75, 0.0, 0.1674], ["Ga", 0.5, 0.75, 0.1674], ["In", 0.75, 0.5, 0.1674], ["As", 0.1151, 0.125, 0.1256], ["As", 0.385, 0.375, 0.1256], ["As", 0.1151, 0.625, 0.1256], ["As", 0.385, 0.875, 0.1256], ["As", 0.6151, 0.125, 0.1256], ["As", 0.885, 0.375, 0.1256], ["As", 0.6151, 0.625, 0.1256], ["As", 0.885, 0.875, 0.1256], ["Ga", 0.9958, 0.0068, 0.0868], ["In", 0.2404, 0.2627, 0.0789], ["Ga", 0.0045, 0.5003, 0.0805], ["In", 0.2578, 0.7441, 0.0847], ["Ga", 0.4968, 0.0004, 0.0837], ["In", 0.7489, 0.2526, 0.084], ["Ga", 0.5048, 0.4927, 0.0841], ["In", 0.752, 0.7485, 0.0833], ["As", 0.1092, 0.3846, 0.0291], ["As", 0.3944, 0.1393, 0.0374], ["As", 0.1231, 0.887, 0.0487], ["As", 0.3798, 0.6076, 0.0423], ["As", 0.6152, 0.3712, 0.0413], ["As", 0.8985, 0.1365, 0.0427], ["As", 0.6035, 0.865, 0.0424], ["As", 0.8972, 0.6366, 0.0404], ["Ga", 0.9571, 0.28, 0.9836], ["In", 0.249, 0.0112, 0.0055], ["Ga", 0.0382, 0.7574, 0.0029], ["In", 0.2371, 0.5407, 0.9873], ["Ga", 0.52, 0.2418, 0.9898], ["In", 0.7299, 0.0238, 0.0163], ["Ga", 0.5164, 0.7034, 0.0032], ["In", 0.7683, 0.4941, 0.0043], ["O", 0.2316, 0.8363, 0.6445], ["N", 0.6152, 0.2256, 0.6658], ["Mg", 0.5233, 0.8632, 0.9172], ["Mg", 0.9968, 0.2175, 0.4713], ["O", 0.0035, 0.867, 0.9637], ["N", 0.8705, 0.6749, 0.487], ["O", 0.6238, 0.5672, 0.8107], ["Mg", 0.7874, 0.2628, 0.6818], ["O", 0.3182, 0.0933, 0.6452], ["Mg", 0.2769, 0.5914, 0.5546], ["N", 0.8362, 0.3731, 0.9645], ["O", 0.5274, 0.0445, 0.7626], ["Mg", 0.1094, 0.3792, 0.5652], ["Mg", 0.703, 0.5856, 0.6181], ["Mg", 0.9092, 0.3618, 0.8408], ["O", 0.492, 0.7425, 0.953], ["Mg", 0.33, 0.5217, 0.8301], ["O", 0.2208, 0.719, 0.4651], ["N", 0.8777, 0.4213, 0.7864], ["O", 0.0979, 0.5287, 0.4594], ["Mg", 0.1494, 0.8332, 0.9368], ["N", 0.5205, 0.3111, 0.9406], ["Mg", 0.8353, 0.7972, 0.7132], ["Mg", 0.9624, 0.0274, 0.9707], ["Mg", 0.6444, 0.7339, 0.7893], ["O", 0.9313, 0.3793, 0.6871], ["O", 0.2716, 0.1462, 0.5571], ["Mg", 0.0447, 0.7139, 0.4827], ["Mg", 0.5805, 0.8868, 0.6243], ["O", 0.5006, 0.7657, 0.7533], ["Mg", 0.8111, 0.0063, 0.6612], ["O", 0.2665, 0.695, 0.7135], ["Mg", 0.8867, 0.9596, 0.4956], ["Mg", 0.2185, 0.6702, 0.6579], ["Mg", 0.0624, 0.3232, 0.9102], ["O", 0.0046, 0.8259, 0.7363], ["Mg", 0.5353, 0.4917, 0.9457], ["N", 0.0387, 0.6723, 0.6511], ["O", 0.0375, 0.8892, 0.4905], ["Mg", 0.9389, 0.2861, 0.7487], ["O", 0.7194, 0.1597, 0.9042], ["O", 0.173, 0.018, 0.7426], ["Mg", 0.0872, 0.4328, 0.7032], ["Mg", 0.7349, 0.0911, 0.4567], ["O", 0.6458, 0.1448, 0.982], ["Mg", 0.7229, 0.3534, 0.7738], ["Mg", 0.9385, 0.3179, 0.6274], ["O", 0.0216, 0.5568, 0.7349], ["N", 0.1689, 0.7431, 0.5531], ["Mg", 0.1668, 0.1736, 0.7611], ["Mg", 0.3726, 0.0083, 0.5541], ["O", 0.4979, 0.6335, 0.6842], ["O", 0.6022, 0.7225, 0.61], ["Mg", 0.9025, 0.7954, 0.7851], ["Mg", 0.1672, 0.9654, 0.4664], ["O", 0.6841, 0.853, 0.9101], ["Mg", 0.2561, 0.3885, 0.7759], ["Mg", 0.6975, 0.1599, 0.6155], ["Mg", 0.3386, 0.6969, 0.767], ["Mg", 0.4554, 0.2893, 0.8228], ["Mg", 0.8536, 0.9642, 0.5857], ["Mg", 0.8535, 0.8476, 0.9321], ["O", 0.8313, 0.4908, 0.8649], ["O", 0.039, 0.4882, 0.9112], ["O", 0.4939, 0.1391, 0.845], ["Mg", 0.5455, 0.5367, 0.8589], ["O", 0.4692, 0.3079, 0.5287], ["O", 0.6229, 0.5764, 0.9048], ["O", 0.2324, 0.4649, 0.6774], ["Mg", 0.1556, 0.8949, 0.7775], ["Mg", 0.7967, 0.57, 0.8125], ["N", 0.4961, 0.9352, 0.6765], ["N", 0.3647, 0.524, 0.7712], ["Mg", 0.106, 0.903, 0.5422], ["O", 0.4353, 0.4067, 0.8594], ["O", 0.7072, 0.9952, 0.6162], ["O", 0.2222, 0.2747, 0.899], ["N", 0.1106, 0.7435, 0.8859], ["Mg", 0.1052, 0.5706, 0.8662], ["Mg", 0.7923, 0.7458, 0.5345], ["O", 0.0217, 0.0193, 0.5736], ["N", 0.0895, 0.2552, 0.6066], ["O", 0.6955, 0.2235, 0.5631], ["N", 0.3063, 0.8446, 0.8043], ["N", 0.2945, 0.226, 0.8006], ["Mg", 0.533, 0.4879, 0.7701], ["O", 0.7835, 0.6506, 0.6681], ["O", 0.4031, 0.6723, 0.5278], ["N", 0.4235, 0.8833, 0.5889], ["N", 0.1056, 0.1107, 0.4413], ["Mg", 0.0457, 0.4733, 0.7826], ["N", 0.1455, 0.6847, 0.9716], ["O", 0.9719, 0.1245, 0.7644], ["O", 0.359, 0.5182, 0.9399], ["N", 0.8279, 0.4458, 0.6139], ["N", 0.8994, 0.3881, 0.4544], ["Mg", 0.6763, 0.0238, 0.9343], ["Mg", 0.5268, 0.3665, 0.6466], ["O", 0.221, 0.9896, 0.9483], ["N", 0.272, 0.4243, 0.5614], ["O", 0.3443, 0.2154, 0.471], ["Mg", 0.7819, 0.2656, 0.5138], ["Mg", 0.4222, 0.1776, 0.7584], ["Mg", 0.2649, 0.2073, 0.6088], ["Mg", 0.5744, 0.1835, 0.527], ["O", 0.4149, 0.4782, 0.4566], ["Mg", 0.3316, 0.0907, 0.8339], ["N", 0.6471, 0.2363, 0.4715], ["O", 0.507, 0.0268, 0.922], ["Mg", 0.4729, 0.1154, 0.6683], ["N", 0.7776, 0.6884, 0.753], ["Mg", 0.5919, 0.3186, 0.717], ["Mg", 0.2824, 0.7829, 0.5946], ["Mg", 0.7755, 0.6456, 0.8801], ["O", 0.0298, 0.5157, 0.5493], ["O", 0.4103, 0.6369, 0.8595], ["O", 0.3715, 0.3235, 0.6282], ["Mg", 0.6446, 0.9199, 0.5126], ["Mg", 0.8495, 0.5315, 0.7389], ["Mg", 0.0182, 0.4431, 0.4989], ["Mg", 0.362, 0.367, 0.91], ["Mg", 0.8029, 0.0835, 0.7578], ["N", 0.8256, 0.7433, 0.8353], ["O", 0.7971, 0.9117, 0.5388], ["O", 0.0762, 0.2866, 0.5164], ["Mg", 0.082, 0.6941, 0.7147], ["N", 0.6382, 0.5947, 0.4525], ["O", 0.9116, 0.8978, 0.6341], ["Mg", 0.8864, 0.1292, 0.8957], ["Mg", 0.5355, 0.6412, 0.4958], ["N", 0.008, 0.1783, 0.9446], ["O", 0.7726, 0.2389, 0.7372], ["O", 0.8678, 0.1305, 0.4897], ["O", 0.6219, 0.5916, 0.9853], ["O", 0.2653, 0.9538, 0.512], ["Mg", 0.4342, 0.7906, 0.843], ["Mg", 0.3481, 0.9929, 0.9125], ["N", 0.5655, 0.4759, 0.6041], ["O", 0.7397, 0.9281, 0.4639], ["Mg", 0.6737, 0.6903, 0.9421], ["Mg", 0.0988, 0.1577, 0.5549], ["Mg", 0.0705, 0.8683, 0.65], ["Mg", 0.4823, 0.3247, 0.4729], ["Mg", 0.2185, 0.8556, 0.8567], ["O", 0.8662, 0.679, 0.5803], ["Mg", 0.4407, 0.3978, 0.5736], ["Mg", 0.6137, 0.9711, 0.7171], ["N", 0.3614, 0.9343, 0.4377], ["N", 0.0005, 0.2191, 0.8591], ["Mg", 0.0426, 0.6594, 0.5805], ["O", 0.3171, 0.6205, 0.6145], ["Mg", 0.9083, 0.5318, 0.6571], ["Mg", 0.7077, 0.268, 0.9464], ["Mg", 0.6955, 0.3867, 0.578], ["Mg", 0.3766, 0.6719, 0.9137], ["Mg", 0.6054, 0.0462, 0.8141], ["Mg", 0.3253, 0.3213, 0.6832], ["Mg", 0.2904, 0.7861, 0.5107], ["Mg", 0.388, 0.0482, 0.4802], ["O", 0.1111, 0.3351, 0.7491], ["Mg", 0.17, 0.2901, 0.8432], ["O", 0.7792, 0.431, 0.5285], ["Mg", 0.9742, 0.8242, 0.8596], ["Mg", 0.4532, 0.9034, 0.7785], ["O", 0.0717, 0.0252, 0.6727], ["O", 0.0262, 0.9063, 0.8132], ["O", 0.8612, 0.1656, 0.6415], ["Mg", 0.1468, 0.1197, 0.9084], ["O", 0.5502, 0.3087, 0.7753], ["Mg", 0.2259, 0.0654, 0.6915], ["Mg", 0.7497, 0.8942, 0.854], ["Mg", 0.4446, 0.7823, 0.7001], ["O", 0.3209, 0.1895, 0.7154], ["O", 0.3721, 0.8374, 0.8935], ["Mg", 0.6557, 0.6217, 0.7075], ["Mg", 0.5139, 0.7576, 0.5632], ["Mg", 0.3604, 0.9375, 0.639], ["Mg", 0.9535, 0.0655, 0.8204], ["O", 0.6746, 0.4669, 0.7325], ["O", 0.4601, 0.3998, 0.6989], ["Mg", 0.3694, 0.5393, 0.7101], ["Mg", 0.3011, 0.2803, 0.5244], ["Mg", 0.8793, 0.7402, 0.6317], ["Mg", 0.4838, 0.6149, 0.6287], ["Mg", 0.0207, 0.1044, 0.6272], ["O", 0.6242, 0.7575, 0.5222], ["O", 0.237, 0.0251, 0.8723], ["N", 0.8482, 0.6665, 0.9326], ["N", 0.789, 0.9648, 0.7161], ["O", 0.7736, 0.0373, 0.8126], ["O", 0.5121, 0.0322, 0.5178], ["O", 0.8936, 0.9567, 0.8852], ["Mg", 0.0084, 0.9971, 0.7249], ["Mg", 0.7838, 0.522, 0.4809], ["O", 0.5738, 0.8731, 0.8236], ["Mg", 0.0227, 0.6495, 0.9305], ["O", 0.8055, 0.9786, 0.9647], ["Mg", 0.2623, 0.5556, 0.4575], ["Mg", 0.5487, 0.1739, 0.8973], ["Mg", 0.8697, 0.4884, 0.9204], ["Mg", 0.2678, 0.4545, 0.621], ["Mg", 0.8742, 0.5157, 0.5641], ["N", 0.1619, 0.4618, 0.8257]]}, "structure_after_r2scan": {"lattice_angstrom": [[11.782, 0.0, 0.0], [0.0, 11.782, 0.0], [0.0, 0.0, 35.182]], "sites_fractional": [["Ga", 0.0222, 0.0374, 0.402], ["In", 0.2384, 0.2042, 0.4223], ["Ga", 0.9914, 0.4692, 0.4222], ["In", 0.2816, 0.7784, 0.4142], ["Ga", 0.464, 0.9654, 0.4009], ["In", 0.7495, 0.3005, 0.4276], ["Ga", 0.5249, 0.5232, 0.4204], ["In", 0.7569, 0.7265, 0.4454], ["As", 0.1222, 0.3608, 0.3801], ["As", 0.3899, 0.1356, 0.3726], ["As", 0.1106, 0.8696, 0.3748], ["As", 0.392, 0.6273, 0.3761], ["As", 0.6139, 0.383, 0.3762], ["As", 0.8617, 0.1385, 0.3778], ["As", 0.6239, 0.8518, 0.3811], ["As", 0.8881, 0.6297, 0.3849], ["Ga", 0.9988, 0.251, 0.3354], ["In", 0.2503, 0.0012, 0.3341], ["Ga", 0.9919, 0.7409, 0.3355], ["In", 0.248, 0.4967, 0.3368], ["Ga", 0.5067, 0.2569, 0.3329], ["In", 0.7414, 0.9914, 0.3366], ["Ga", 0.5052, 0.7527, 0.3338], ["In", 0.7584, 0.5105, 0.3377], ["As", 0.1151, 0.125, 0.293], ["As", 0.385, 0.375, 0.293], ["As", 0.1151, 0.625, 0.293], ["As", 0.385, 0.875, 0.293], ["As", 0.6151, 0.125, 0.293], ["As", 0.885, 0.375, 0.293], ["As", 0.6151, 0.625, 0.293], ["As", 0.885, 0.875, 0.293], ["Ga", 0.0, 0.0, 0.2512], ["In", 0.25, 0.25, 0.2512], ["Ga", 0.0, 0.5, 0.2512], ["In", 0.25, 0.75, 0.2512], ["Ga", 0.5, 0.0, 0.2512], ["In", 0.75, 0.25, 0.2512], ["Ga", 0.5, 0.5, 0.2512], ["In", 0.75, 0.75, 0.2512], ["As", 0.1151, 0.375, 0.2093], ["As", 0.385, 0.125, 0.2093], ["As", 0.1151, 0.875, 0.2093], ["As", 0.385, 0.625, 0.2093], ["As", 0.6151, 0.375, 0.2093], ["As", 0.885, 0.125, 0.2093], ["As", 0.6151, 0.875, 0.2093], ["As", 0.885, 0.625, 0.2093], ["Ga", 0.0, 0.25, 0.1674], ["In", 0.25, 0.0, 0.1674], ["Ga", 0.0, 0.75, 0.1674], ["In", 0.25, 0.5, 0.1674], ["Ga", 0.5, 0.25, 0.1674], ["In", 0.75, 0.0, 0.1674], ["Ga", 0.5, 0.75, 0.1674], ["In", 0.75, 0.5, 0.1674], ["As", 0.1151, 0.125, 0.1256], ["As", 0.385, 0.375, 0.1256], ["As", 0.1151, 0.625, 0.1256], ["As", 0.385, 0.875, 0.1256], ["As", 0.6151, 0.125, 0.1256], ["As", 0.885, 0.375, 0.1256], ["As", 0.6151, 0.625, 0.1256], ["As", 0.885, 0.875, 0.1256], ["Ga", 0.9975, 0.0053, 0.0866], ["In", 0.2411, 0.2598, 0.0793], ["Ga", 0.0047, 0.4961, 0.0808], ["In", 0.2559, 0.7453, 0.085], ["Ga", 0.4962, 0.9989, 0.0837], ["In", 0.7445, 0.2572, 0.0833], ["Ga", 0.5071, 0.4897, 0.0829], ["In", 0.7498, 0.7491, 0.0835], ["As", 0.105, 0.3744, 0.0301], ["As", 0.3923, 0.1353, 0.0381], ["As", 0.1199, 0.8839, 0.0476], ["As", 0.3737, 0.6034, 0.0436], ["As", 0.6235, 0.3805, 0.038], ["As", 0.8948, 0.1351, 0.0438], ["As", 0.598, 0.8601, 0.0422], ["As", 0.8958, 0.6333, 0.0424], ["Ga", 0.9474, 0.2617, 0.9844], ["In", 0.2483, 0.0058, 0.0048], ["Ga", 0.0346, 0.7465, 0.0046], ["In", 0.232, 0.5295, 0.9896], ["Ga", 0.5196, 0.2392, 0.9925], ["In", 0.728, 0.0187, 0.0181], ["Ga", 0.5057, 0.699, 0.0033], ["In", 0.7811, 0.5151, 0.9936], ["O", 0.2254, 0.8188, 0.6442], ["N", 0.616, 0.2048, 0.6649], ["Mg", 0.5144, 0.8489, 0.9139], ["Mg", 0.9936, 0.2026, 0.4718], ["O", 0.9936, 0.8491, 0.9641], ["N", 0.8704, 0.6578, 0.4882], ["O", 0.6097, 0.5524, 0.8115], ["Mg", 0.7848, 0.2397, 0.6824], ["O", 0.3219, 0.0803, 0.6502], ["Mg", 0.272, 0.5717, 0.5549], ["N", 0.8332, 0.3594, 0.9641], ["O", 0.5048, 0.0242, 0.7648], ["Mg", 0.106, 0.3591, 0.5663], ["Mg", 0.6977, 0.5637, 0.6199], ["Mg", 0.8958, 0.3416, 0.8419], ["O", 0.4779, 0.7373, 0.9531], ["Mg", 0.3205, 0.4967, 0.8313], ["O", 0.2222, 0.7035, 0.4648], ["N", 0.8663, 0.3999, 0.7878], ["O", 0.0969, 0.5135, 0.4612], ["Mg", 0.1402, 0.8163, 0.9375], ["N", 0.5148, 0.2996, 0.9417], ["Mg", 0.8282, 0.7743, 0.7159], ["Mg", 0.9569, 0.0103, 0.9725], ["Mg", 0.6375, 0.7196, 0.7904], ["O", 0.9261, 0.3525, 0.6874], ["O", 0.2699, 0.1261, 0.5582], ["Mg", 0.0436, 0.6979, 0.4842], ["Mg", 0.5744, 0.8635, 0.6249], ["O", 0.525, 0.7736, 0.7477], ["Mg", 0.7984, 0.9824, 0.6625], ["O", 0.2571, 0.6734, 0.7134], ["Mg", 0.8846, 0.9433, 0.496], ["Mg", 0.211, 0.6528, 0.6582], ["Mg", 0.0547, 0.3043, 0.9119], ["O", 0.9985, 0.8035, 0.7385], ["Mg", 0.5255, 0.4797, 0.9479], ["N", 0.0324, 0.6545, 0.652], ["O", 0.0361, 0.8744, 0.4902], ["Mg", 0.9276, 0.2627, 0.7513], ["O", 0.711, 0.1439, 0.9061], ["O", 0.163, 0.9962, 0.7451], ["Mg", 0.0805, 0.4048, 0.7049], ["Mg", 0.73, 0.0743, 0.4571], ["O", 0.6399, 0.135, 0.9836], ["Mg", 0.7127, 0.3326, 0.7753], ["Mg", 0.9351, 0.2966, 0.6283], ["O", 0.0115, 0.5325, 0.7346], ["N", 0.1642, 0.7238, 0.5528], ["Mg", 0.1615, 0.1549, 0.7618], ["Mg", 0.3712, 0.989, 0.5534], ["O", 0.4884, 0.6078, 0.686], ["O", 0.5956, 0.7001, 0.611], ["Mg", 0.8932, 0.7727, 0.7879], ["Mg", 0.1656, 0.9518, 0.4657], ["O", 0.6771, 0.8361, 0.9124], ["Mg", 0.2453, 0.3665, 0.7762], ["Mg", 0.6977, 0.14, 0.6151], ["Mg", 0.2996, 0.6628, 0.7681], ["Mg", 0.4481, 0.2695, 0.8242], ["Mg", 0.849, 0.9436, 0.5867], ["Mg", 0.8433, 0.8329, 0.9347], ["O", 0.8152, 0.4699, 0.8658], ["O", 0.0317, 0.4706, 0.9113], ["O", 0.4848, 0.1206, 0.8473], ["Mg", 0.5331, 0.5191, 0.86], ["O", 0.4672, 0.2902, 0.5291], ["O", 0.6064, 0.568, 0.9056], ["O", 0.2254, 0.4372, 0.6783], ["Mg", 0.1396, 0.8691, 0.7776], ["Mg", 0.7843, 0.5535, 0.8135], ["N", 0.491, 0.909, 0.6759], ["N", 0.3555, 0.5009, 0.7715], ["Mg", 0.1039, 0.8854, 0.542], ["O", 0.427, 0.3863, 0.8607], ["O", 0.6993, 0.9746, 0.6164], ["O", 0.2147, 0.2565, 0.9], ["N", 0.0989, 0.7252, 0.8875], ["Mg", 0.0984, 0.5551, 0.8673], ["Mg", 0.7897, 0.7268, 0.5355], ["O", 0.019, 0.9985, 0.5744], ["N", 0.0864, 0.2337, 0.6074], ["O", 0.6945, 0.2041, 0.563], ["N", 0.2903, 0.8075, 0.8028], ["N", 0.2854, 0.2111, 0.803], ["Mg", 0.5242, 0.4662, 0.7711], ["O", 0.7775, 0.6293, 0.6702], ["O", 0.3996, 0.652, 0.5283], ["N", 0.4181, 0.8647, 0.5888], ["N", 0.1033, 0.0991, 0.4418], ["Mg", 0.0339, 0.4523, 0.7837], ["N", 0.1386, 0.6709, 0.9727], ["O", 0.9558, 0.1003, 0.7655], ["O", 0.3505, 0.5038, 0.9419], ["N", 0.8237, 0.4252, 0.6151], ["N", 0.8978, 0.3744, 0.4551], ["Mg", 0.6647, 0.0109, 0.9377], ["Mg", 0.5218, 0.3427, 0.6473], ["O", 0.2127, 0.9745, 0.9482], ["N", 0.2682, 0.4051, 0.5618], ["O", 0.3407, 0.2016, 0.4716], ["Mg", 0.7793, 0.2497, 0.5139], ["Mg", 0.4072, 0.1619, 0.7589], ["Mg", 0.2624, 0.1846, 0.6101], ["Mg", 0.5724, 0.1663, 0.5268], ["O", 0.4153, 0.4658, 0.4564], ["Mg", 0.3228, 0.0792, 0.8361], ["N", 0.6448, 0.2216, 0.4714], ["O", 0.4972, 0.0106, 0.9228], ["Mg", 0.4903, 0.0828, 0.6667], ["N", 0.7742, 0.666, 0.7565], ["Mg", 0.5899, 0.2941, 0.7178], ["Mg", 0.2779, 0.764, 0.5948], ["Mg", 0.7616, 0.6243, 0.8826], ["O", 0.0254, 0.4959, 0.5513], ["O", 0.3933, 0.6129, 0.8616], ["O", 0.3673, 0.3043, 0.6276], ["Mg", 0.6425, 0.9014, 0.5133], ["Mg", 0.8397, 0.5103, 0.7408], ["Mg", 0.0156, 0.4268, 0.5002], ["Mg", 0.3546, 0.3512, 0.9118], ["Mg", 0.7874, 0.0598, 0.7582], ["N", 0.8161, 0.7243, 0.8388], ["O", 0.7955, 0.8931, 0.5392], ["O", 0.0708, 0.268, 0.5176], ["Mg", 0.0683, 0.6706, 0.7139], ["N", 0.6383, 0.5806, 0.4526], ["O", 0.905, 0.8783, 0.6353], ["Mg", 0.8775, 0.1115, 0.8977], ["Mg", 0.5324, 0.6213, 0.4961], ["N", 0.0012, 0.1595, 0.9459], ["O", 0.7602, 0.2185, 0.7379], ["O", 0.8641, 0.114, 0.4894], ["O", 0.6098, 0.5871, 0.9859], ["O", 0.2641, 0.9359, 0.5114], ["Mg", 0.4171, 0.7621, 0.8424], ["Mg", 0.3383, 0.9746, 0.9122], ["N", 0.5614, 0.4546, 0.6053], ["O", 0.7377, 0.9112, 0.4643], ["Mg", 0.6547, 0.6831, 0.9423], ["Mg", 0.0961, 0.1381, 0.556], ["Mg", 0.0646, 0.8493, 0.6507], ["Mg", 0.48, 0.31, 0.4732], ["Mg", 0.2058, 0.8356, 0.8565], ["O", 0.8616, 0.6602, 0.5817], ["Mg", 0.4365, 0.378, 0.5743], ["Mg", 0.5983, 0.9187, 0.7222], ["N", 0.3523, 0.9291, 0.4356], ["N", 0.9897, 0.2019, 0.8602], ["Mg", 0.0381, 0.6411, 0.5814], ["O", 0.3111, 0.601, 0.6155], ["Mg", 0.9029, 0.5096, 0.6589], ["Mg", 0.7019, 0.2555, 0.9476], ["Mg", 0.6922, 0.3668, 0.579], ["Mg", 0.3652, 0.6563, 0.9153], ["Mg", 0.5881, 0.0224, 0.8153], ["Mg", 0.3182, 0.2899, 0.6823], ["Mg", 0.2876, 0.7678, 0.5114], ["Mg", 0.3844, 0.0339, 0.48], ["O", 0.0956, 0.3142, 0.7526], ["Mg", 0.1593, 0.2743, 0.8443], ["O", 0.775, 0.4145, 0.5293], ["Mg", 0.964, 0.8062, 0.8617], ["Mg", 0.4359, 0.878, 0.7787], ["O", 0.0679, 0.0043, 0.6741], ["O", 0.0148, 0.8852, 0.8149], ["O", 0.8574, 0.1421, 0.6418], ["Mg", 0.138, 0.1011, 0.909], ["O", 0.5425, 0.2889, 0.777], ["Mg", 0.22, 0.0455, 0.6945], ["Mg", 0.7436, 0.8784, 0.8562], ["Mg", 0.4331, 0.7581, 0.7002], ["O", 0.2863, 0.1804, 0.7212], ["O", 0.3606, 0.8201, 0.8921], ["Mg", 0.647, 0.6036, 0.7101], ["Mg", 0.51, 0.7372, 0.5638], ["Mg", 0.3544, 0.9211, 0.6395], ["Mg", 0.9413, 0.0449, 0.8214], ["O", 0.6658, 0.4469, 0.7339], ["O", 0.4527, 0.3666, 0.7], ["Mg", 0.3629, 0.509, 0.7101], ["Mg", 0.2986, 0.2621, 0.5254], ["Mg", 0.8738, 0.7197, 0.6335], ["Mg", 0.4781, 0.5923, 0.63], ["Mg", 0.0158, 0.0826, 0.6284], ["O", 0.6209, 0.7388, 0.5227], ["O", 0.2261, 0.0056, 0.8718], ["N", 0.833, 0.6371, 0.9379], ["N", 0.7754, 0.9389, 0.7172], ["O", 0.7576, 0.0128, 0.8138], ["O", 0.5103, 0.0149, 0.5171], ["O", 0.885, 0.9393, 0.8869], ["Mg", 0.9999, 0.9767, 0.7263], ["Mg", 0.782, 0.5057, 0.4816], ["O", 0.5539, 0.85, 0.8251], ["Mg", 0.0139, 0.6295, 0.933], ["O", 0.7983, 0.9663, 0.9664], ["Mg", 0.2616, 0.5401, 0.4579], ["Mg", 0.5403, 0.1597, 0.8993], ["Mg", 0.8655, 0.4639, 0.9186], ["Mg", 0.2626, 0.4339, 0.6218], ["Mg", 0.8698, 0.4966, 0.5658], ["N", 0.1519, 0.4466, 0.8261]]}, "definitions": "The barrier for holes is the channel's valence edge less the insulator's, and that for electrons is the insulator's conduction edge less the channel's. By our own rule, the glass's valence edge passes over one filled level for every 20 anions, which in oxides usually puts it 0.2 to 0.7 eV under the highest, and with nitrogen can put it further. Its conduction edge passes over up to as many empty levels that are spread over fewer than ten atoms.", "run_times": ["r²SCAN and HSE06 on the channel's crystal in our DFT code (8 atoms): 279 s on 16 vCPUs (AMD EPYC).", "melt, quench and vibrations of the glass with PET-MAD, 6 runs (140 atoms): 3,152 to 3,461 s each on 4 vCPUs (AMD EPYC).", "r²SCAN relaxation of the glass in our DFT code, 6 runs (140 atoms): 93 to 361 s each on 16 vCPUs (AMD EPYC).", "levels of the glass in our DFT code, once with HSE06 and twice with dielectric-dependent PBE0, 6 runs (140 atoms): 344 to 725 s each on 16 vCPUs (AMD EPYC, Intel Xeon).", "melt and quench of the insulator on the channel with PET-MAD, 10 runs (291 atoms): 701 to 1,598 s each on 16 vCPUs (AMD EPYC, Intel Xeon).", "r²SCAN relaxation of the stack in our DFT code, 10 runs (291 atoms): 402 to 1,300 s each on 16 vCPUs (Intel Xeon)."]}